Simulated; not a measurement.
{"formula": "Cs2Hg3I8", "space_group": "Cm", "property": "relaxed structure and ground state", "method": {"name": "LAK", "program": "VASP 6.6.1", "in_general": "The crystal is relaxed with density functional theory in VASP, a plane-wave PAW code, using LAK, a meta-GGA functional, with spin. DFT starts from a learned potential's guess (PET-MAD or PET-OMat) where that lies near the starting structure, and from the starting structure too where the guess goes far. A few collinear magnetic orders are tried wherever a moment survives, and the relaxation keeps the starting symmetry unless such an order lowers it. All this is at 0 K, for perfectly ordered crystals, without zero-point energy, spin–orbit coupling, a Hubbard U or long-range dispersion forces. VASP gives the energies, forces and stresses, and our own optimiser moves the atoms and the cell, with the stress corrected for the finite cutoff.", "caveats": ["Spin–orbit coupling, which is left out, may narrow this gap. In our tests on 207 iodides, pooled over methods from PBE and r²SCAN to hybrids and G₀W₀, it took 0.2 eV off the gap in the median, and up to 0.5."]}, "values": {"volume_Å3_per_atom": 48.39, "density_g_per_cm3": 4.97, "formation_energy_eV_per_atom": -0.723, "band_gap_eV": 2.04, "least_direct_gap_eV": 2.04, "magnetic_order": "none"}, "structure": {"cell": {"a": 7.522, "b": 22.534, "c": 7.879, "beta": 109.59}, "sites": [["Cs", "4b", 0, 0.1356, 0], ["Hg", "2a", 0.1604, 0, 0.5254], ["Hg", "4b", 0.3647, 0.191, 0.6223], ["I", "2a", 0.2854, 0, 0.893], ["I", "2a", 0.8406, 0, 0.2312], ["I", "4b", 0.0032, 0.3094, 0.9976], ["I", "4b", 0.4399, 0.3085, 0.4908], ["I", "4b", 0.4404, 0.0929, 0.4352]], "relaxed_in": "LAK", "starting_structure": "a calculated one from the Materials Project", "before_relaxation": {"space_group": "Cm", "cell": {"a": 7.494, "b": 22.362, "c": 7.89, "beta": 109.2}, "sites": [["Cs", "4b", 0, 0.1328, 0], ["Hg", "2a", 0.2146, 0, 0.5385], ["Hg", "4b", 0.3611, 0.1924, 0.6295], ["I", "2a", 0.3013, 0, 0.9017], ["I", "2a", 0.8767, 0, 0.2675], ["I", "4b", 0.0023, 0.3075, 0.9974], ["I", "4b", 0.451, 0.306, 0.4931], ["I", "4b", 0.4538, 0.0957, 0.4472]]}}, "notes_on_the_results": {"notes": ["Relaxed Cs₂Hg₃I₈: space group Cm, 13 atoms in the primitive cell, 48.39 Å³ per atom, 4.97 g/cm³", "Neighbours: Cs has 8 I at 3.92 to 4.23 Å. Hg1 has 4 I (1 at 2.72, 1 at 2.73 and 2 at 3.21 Å, the nearest two 143° apart) [HgI₄, with angles of 81, 103, 106 and 143°]. Hg2 has 4 I at 2.79 to 3.01 Å [HgI₄ tetrahedron, angles 100 to 119°]. I1 and I2 have 1 Hg at 2.72 to 2.73 Å and 2 Cs at 3.94 to 3.98 Å. I3 has 1 Hg at 2.79 Å and 3 Cs (1 at 3.92, 1 at 3.93 and 1 at 3.99 Å). I4 has 2 Hg at 2.97 and 3.01 Å (101° apart) and 2 Cs at 4.08 and 4.23 Å. I5 has 2 Hg at 2.82 and 3.21 Å (98° apart) and 1 Cs at 4.00 Å.", "Formation energy: −0.723 eV per atom, from bcc Cs (space group Im-3m), fcc Hg (space group Fm-3m, not its usual form) and solid I₂ (space group Cmce).", "Magnetism: no moments survive from a start with parallel spins.", "Band gap (LAK): 2.04 eV, direct, at Γ. Spin–orbit coupling, which is left out, may narrow this gap. In our tests on 207 iodides, pooled over methods from PBE and r²SCAN to hybrids and G₀W₀, it took 0.2 eV off the gap in the median, and up to 0.5."]}, "run_times": {"this_calculation": ["VASP, LAK single point (13 atoms, 12 k-points, spin-polarised, light settings): 6.0 min on 4 vCPUs (AMD EPYC).", "The learned potential PET-OMat, finite-difference Hessian to precondition DFT's relaxation, 2 runs (13 atoms): 10 s each on 4 vCPUs.", "VASP, LAK relaxation, 2 runs (13 atoms): 8.2 min (40 k-points, 3 steps) and 14 min (12 k-points, 10 steps) on 16 vCPUs (Intel Xeon).", "VASP, LAK single point with band energies (13 atoms, 15 k-points, bands at 69 k-points): 8.2 min on 16 vCPUs (AMD EPYC).", "Together these used 8.6 vCPU-hours."]}}